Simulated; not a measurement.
{"formula": "C13H13NOS", "space_group": "P2_1", "property": "spin–orbit splittings at the band edges", "method": {"name": "r²SCAN with spin–orbit coupling", "program": "dft", "known_error": "In our tests on 11 semiconductors with no atom heavier than tellurium, r²SCAN's split-off energies were typically 5% under the measured ones (in Carrier and Wei, arXiv:cond-mat/0403409), while its gaps are usually too narrow, and its spin splittings have had only one test against measurement (Sakano et al., arXiv:1205.3005)."}, "notes": ["The bands, and so the gap, were made self-consistent with spin–orbit coupling, with no atom moved.", "Coordinates of k are in the reciprocal axes of the conventional cell.", "The remaining notes are on the crystal's structure and ground state.", "In a crystal of molecules, the gap in r²SCAN+rVV10 was typically 35 to 45% narrower than by G₀W₀ in our tests."], "values": {"r²SCAN_gap_without_the_coupling_eV": 3.13, "r²SCAN_gap_with_the_coupling_eV": 3.13, "valence_top_at": "zone-boundary point k = (0.5, 0, 0)", "conduction_bottom_at": "near k = (0.52, 0.04, −0.46)", "valence_spin_splitting_meV": 0, "valence_spin_splitting_coefficient_α_eV_Å": "under 0.05", "conduction_spin_splitting_meV": 0, "conduction_spin_splitting_coefficient_α_eV_Å": "under 0.05"}, "structure": {"cell": {"a": 6.033, "b": 12.124, "c": 7.827, "beta": 94.67}, "sites": [["C", "2a", 0.0315, 0, 0.0257], ["C", "2a", 0.0628, 0.5665, 0.3136], ["C", "2a", 0.0684, 0.9628, 0.21], ["C", "2a", 0.0829, 0.709, 0.7318], ["C", "2a", 0.086, 0.8368, 0.2277], ["C", "2a", 0.1453, 0.0865, 0.7699], ["C", "2a", 0.1479, 0.2036, 0.3335], ["C", "2a", 0.1773, 0.4796, 0.059], ["C", "2a", 0.1927, 0.0537, 0.9394], ["C", "2a", 0.2079, 0.7996, 0.7181], ["C", "2a", 0.2245, 0.5127, 0.2276], ["C", "2a", 0.2948, 0.1192, 0.3468], ["C", "2a", 0.4483, 0.9389, 0.3232], ["H", "2a", 0.0068, 0.7953, 0.1156], ["H", "2a", 0.0127, 0.8081, 0.3426], ["H", "2a", 0.0743, 0.4872, 0.722], ["H", "2a", 0.1005, 0.5927, 0.4449], ["H", "2a", 0.1395, 0.8742, 0.6581], ["H", "2a", 0.1609, 0.6376, 0.7945], ["H", "2a", 0.2169, 0.281, 0.3842], ["H", "2a", 0.2711, 0.1287, 0.7031], ["H", "2a", 0.3033, 0.4372, -0.0081], ["H", "2a", 0.3548, 0.0712, 0.004], ["H", "2a", 0.3864, 0.4963, 0.2931], ["H", "2a", 0.3805, 0.8013, 0.7688], ["H", "2a", 0.4621, 0.1349, 0.4029], ["O", "2a", 0.3681, 0.4652, 0.6139], ["N", "2a", 0.268, 0.0091, 0.2999], ["S", "2a", 0.3797, 0.8047, 0.2481]], "relaxed_in": "r²SCAN+rVV10", "starting_structure": "a measured one from the Crystallography Open Database"}, "ground_state": {"method": "r²SCAN+rVV10", "program": "dft", "energy_above_hull_meV_per_atom": 200, "magnetic_order": "none"}, "notes_on_the_results": {"notes": ["Without the coupling, neither edge is a threefold level that lies clear of the other bands, so no split-off energy is given.", "Spins at the valence edge: the band's two branches lie within 1 meV of each other. Near the zone-boundary point k = (0.5, 0, 0) they have no splitting that is linear in k, or one with a coefficient under 0.05 eV Å.", "Spins at the conduction edge: the band's two branches lie within 1 meV of each other. Near the zone-boundary point k = (0.5, 0, −0.5) they have no splitting that is linear in k, or one with a coefficient under 0.05 eV Å. The fit gives about 0.007, which is too small to be resolved here.", "The remaining notes are on the crystal's structure and ground state.", "Its volume ends 8% smaller than in the measured structure from which it began. The calculation leaves out thermal and zero-point expansion."]}, "run_times": {"this_property": ["r²SCAN single point, 2 runs (58 atoms): 14 s (84 k-points) and 16 s (16 k-points) on 16 vCPUs.", "r²SCAN single point with band energies, 3 runs (58 atoms, 16 k-points): from 10 s (bands at 10 k-points) to 46 s (bands at 76 k-points) on 16 vCPUs, summing to 70 s.", "r²SCAN+SOC single point with band energies (58 atoms, 16 k-points, with a search for the band edges over many further k-points): 93 s on 16 vCPUs (AMD EPYC).", "Together these used 51 vCPU-minutes."]}}